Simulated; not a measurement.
{"formula": "Sr3Cr2MoO9", "space_group": "P-3m1", "property": "lattice thermal conductivity", "of": {"temperature_K": 300}, "method": {"name": "harmonic phonons by finite displacements in r²SCAN+U", "program": "Our DFT code for the forces and phonopy 4.13 for the interpolation, with our own scripts for the force constants and sums", "known_error": "In our tests of r²SCAN, 11 of 136 crystals with a measured structure had an imaginary mode, and in 7 crystals whose lowest mode was at 20i to 73i cm⁻¹, VASP's lay within 9 cm⁻¹ of it."}, "notes": ["The remaining notes are on the crystal's structure and ground state.", "In our tests on oxides, the gap in r²SCAN with a U missed measured ones by 0.5 eV on average, and was about as often too wide as too narrow.", "r²SCAN+U can choose the wrong magnetic order, or give one to a crystal that really has none."], "caution": "Some of these results are doubtful; see the notes after them.", "structure": {"cell": {"a": 5.507, "c": 6.773}, "sites": [["Sr", "1a", 0, 0, 0], ["Sr", "2d", "1/3", "2/3", 0.3117], ["Cr", "2d", "1/3", "2/3", 0.8397], ["Mo", "1b", 0, 0, 0.5], ["O", "3e", 0.5, 0, 0], ["O", "6i", 0.1638, 0.8362, 0.6627]], "relaxed_in": "r²SCAN+U (U = 1 eV on Cr and 2.7 eV on Mo)", "starting_structure": "a calculated one from the Alexandria database"}, "values": {"conductivity_W_per_m_K": null}, "ground_state": {"method": "r²SCAN+U", "program": "our DFT code", "energy_above_hull_meV_per_atom": 0, "magnetic_order": "antiferromagnetic"}, "notes_on_the_results": {"notes": ["No conductivity was calculated, since the Boltzmann equation needs every phonon to be real.", "There are imaginary modes at 1 of the 4 wavevectors that were calculated. The lowest calculated mode is 62i cm⁻¹ at A. It has 100% of its kinetic energy on O, and moves the atoms mostly perpendicular to c. O moves furthest. So the crystal would distort at 0 K, unless zero-point motion prevents it. Heat can make such a structure stable, which harmonic phonons can't show."]}, "run_times": {"this_property": ["Our DFT code, r²SCAN+U single point (15 atoms, 144 k-points, spin-polarised): 34 s on 4 vCPUs (AMD EPYC).", "Our DFT code, r²SCAN+U single point, 56 runs (spin-polarised): from 18 s (15 atoms, 144 k-points) to 55 s (30 atoms, 72 k-points) on 16 vCPUs, summing to 36 min.", "Our DFT code, PBEsol+U single point, 2 runs (15 atoms, spin-polarised): 11 s (4×4×4 k-mesh) and 24 s (288 k-points) on 4 vCPUs (AMD EPYC).", "Our DFT code, PBEsol+U relaxation (15 atoms, 4×4×4 k-mesh, spin-polarised, 7 steps): 28 s on 4 vCPUs (AMD EPYC).", "Our DFT code, PBEsol+U single point with band energies (15 atoms, 288 k-points, bands at 38 k-points, spin-polarised): 12 s on 16 vCPUs (AMD EPYC).", "Our DFT code, PBEsol+U single point with band energies (15 atoms, 288 k-points, bands at 15 k-points, spin-polarised): 25 s on 4 vCPUs (AMD EPYC).", "Our DFT code, PBEsol+U DFPT permittivity and Born charges with their ground state (15 atoms, 144 k-points, further k-points of its own for the field's response, spin-polarised): 41 s on 16 vCPUs (AMD EPYC).", "phonopy, phonon spectrum and thermal properties from given force constants (15 atoms): 5 s on 4 vCPUs (AMD EPYC).", "phonopy, phonon density of states from given force constants (15 atoms): 3 s on 4 vCPUs (AMD EPYC).", "Together these used 9.9 vCPU-hours."]}}